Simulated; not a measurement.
{"formula": "Ba2Au3Ga4Si", "space_group": "P-4m2", "property": "electric field gradients and quadrupole couplings", "method": {"name": "r²SCAN", "program": "dft", "known_error": "These runs use's own PAW data, which differ from the ground state's."}, "notes": ["The gradients are for atoms at rest. Vzz is the tensor's principal value of largest size. A coupling is the size of eQVzz/h, for the isotope's tabulated quadrupole moment Q (Stone, IAEA, INDC(NDS)-0833, 2021). A site's number counts its element's sites in the structure's order.", "Spin–orbit coupling is left out, which can move the gradients at and beside Au. In our tests it moved some heavy elements' by next to nothing, and Bi's in Bi₂Se₃ by over half."], "caution": "Some of these results are doubtful; see the notes after them.", "values": {"sites": {"Ba": {"Vzz_1e21_V_per_m2": 3.45, "asymmetry": 0.94, "isotope": "137Ba", "quadrupole_coupling_size_MHz": 19.7, "highest_NQR_line_MHz": 11.2}, "Au1": {"Vzz_1e21_V_per_m2": -2.43, "asymmetry": 0.0, "Vzz_axis": "along c", "isotope": "197Au", "quadrupole_coupling_size_MHz": 32.1, "highest_NQR_line_MHz": 16.1}, "Au2": {"Vzz_1e21_V_per_m2": -3.99, "asymmetry": 0.18, "Vzz_axis": "along c (towards a neighbouring Ga)", "isotope": "197Au", "quadrupole_coupling_size_MHz": 52.8, "highest_NQR_line_MHz": 26.5}, "Ga1": {"Vzz_1e21_V_per_m2": -3.45, "asymmetry": 0.0, "isotope": "69Ga", "quadrupole_coupling_size_MHz": 14.3, "highest_NQR_line_MHz": 7.14}, "Ga2": {"Vzz_1e21_V_per_m2": -1.83, "asymmetry": 0.0, "isotope": "69Ga", "quadrupole_coupling_size_MHz": 7.56, "highest_NQR_line_MHz": 3.78}, "Ga3": {"Vzz_1e21_V_per_m2": 1.21, "asymmetry": 0.55, "isotope": "69Ga", "quadrupole_coupling_size_MHz": 4.99, "highest_NQR_line_MHz": 2.62}, "Si": {"Vzz_1e21_V_per_m2": -4.76, "asymmetry": 0.0}}}, "structure": {"cell": {"a": 4.583, "c": 10.701}, "sites": [["Ba", "2g", 0, 0.5, 0.2482], ["Au", "1a", 0, 0, 0], ["Au", "2g", 0, 0.5, 0.6252], ["Ga", "1c", 0.5, 0.5, 0.5], ["Ga", "1d", 0, 0, 0.5], ["Ga", "2g", 0, 0.5, 0.8734], ["Si", "1b", 0.5, 0.5, 0]], "relaxed_in": "r²SCAN", "starting_structure": "a calculated one from the Alexandria database"}, "ground_state": {"method": "r²SCAN", "program": "dft", "energy_above_hull_meV_per_atom": 38, "magnetic_order": "none"}, "notes_on_the_results": {"notes": ["At Au1, a coarser mesh of k-points changes the gradient by 15%.", "By Löwdin's projections in the DFT code, Au1's d orbitals hold 9.60 electrons, and dxy + dx²−y² − (dxz + dyz)/2 − dz² is −0.01, with z along the axis of Vzz; Au2's d orbitals hold 9.56 electrons, and dxy + dx²−y² − (dxz + dyz)/2 − dz² is −0.02, with z along the axis of Vzz. These counts move charge from anions to cations, so they compare only between sites with like neighbours, and to about 0.03 electron. A positive imbalance makes Vzz more positive, but uneven p orbitals, which aren't counted, often outweigh it.", "The gradient at Au1 and Au2 is less sure than the known error says. Those of linear gold(I) were 11 to 38% too small, and those of square-planar gold(III) up to 1.9 mm/s off, most of all where the measured one is near zero.", "At Ba, Ga1, Ga2, Ga3 and Si, a coarser mesh of k-points may change the gradient by up to a quarter, or by 0.04 × 10²¹ V/m² where it is small.", "Where the asymmetry is near 1, Vzz's sign and axis say little."]}, "run_times": {"this_property": ["r²SCAN single point with electric field gradients (10 atoms, 1,690 k-points): 77 s on 4 vCPUs (Intel Xeon).", "r²SCAN single point with electric field gradients on a coarser k-mesh as a check (10 atoms, 784 k-points): 2.0 min on 4 vCPUs (Intel Xeon).", "r²SCAN single point (10 atoms, 384 k-points): 51 s on 4 vCPUs (Intel Xeon).", "Together these used 16 vCPU-minutes."]}}